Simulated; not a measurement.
{"formula": "InGeTe3", "space_group": "R-3", "property": "phonon spectrum", "method": {"name": "harmonic phonons by finite displacements in r²SCAN+rVV10", "program": "The DFT code for the forces and phonopy 4.13 for the interpolation, with our own scripts for the force constants and sums", "known_error": "In our tests of r²SCAN on insulators without moments, the highest optical frequency at Γ, without any longitudinal shift, was typically 1.3% from the measured one (91 crystals) and the entropy at 298 K 1.2% (62), with nine in ten within about 6 and 4%, but one soft polar mode was 30% too low."}, "notes": ["The force constants are from frozen waves at 4 distinct wavevectors, on a superlattice that is at least 14 Å across.", "The LO–TO splitting is from Born charges and ε∞ found by perturbation theory with r²SCAN.", "The sums over the modes are given whether or not the crystal survives to each temperature, and leave out anharmonicity and thermal expansion.", "An instability between the calculated wavevectors could be missed, as could a weak one to a uniform strain.", "The Debye temperature is that of a Debye spectrum with the same mean frequency, and can lie far from the usual one, which rests on the sound waves.", "The dispersion's lines are in the reciprocal axes of the conventional cell, and run from Γ up to the wave that doubles the primitive cell. A point with * is interpolated, which is least sure for the lowest branches, and can make a real mode imaginary. At ζ = 0 the longitudinal modes have their shift for that direction.", "Wavevectors q are in the reciprocal axes of the conventional cell.", "The values leave out spin–orbit coupling.", "The remaining notes are on the crystal's structure and ground state.", "Without spin–orbit coupling, a narrow gap in r²SCAN+rVV10 of a compound of Sb, Te, Hg or Tl can be too wide as well as too narrow.", "With spin–orbit coupling a gap in r²SCAN+rVV10 is usually too narrow, so it needn't be nearer the real one than the gap without."], "structure": {"cell": {"a": 7.144, "c": 21.591}, "sites": [["In", "6c", 0, 0, 0.1664], ["Ge", "6c", 0, 0, 0.4442], ["Te", "18f", 0.0012, 0.348, 0.4119]], "relaxed_in": "r²SCAN+rVV10", "starting_structure": "a calculated one from the Open Quantum Materials Database"}, "values": {"has_imaginary_modes": false, "highest_frequency_cm-1": 285, "optical_frequencies_at_gamma_cm-1": [38, 58, 58, 61, 72, 72, 77, 77, 86, 86, 93, 97, 97, 110, 110, 111, 119, 124, 124, 136, 148, 180, 231, 231, 234, 234, 283], "frequencies_at_zone_boundary_cm-1": {"q = (0, 0, 3/2)": [19, 19, 33, 36, 53, 53, 59, 70, 70, 77, 77, 92, 92, 95, 97, 97, 108, 111, 111, 117, 122, 122, 136, 149, 184, 231, 231, 234, 234, 283], "q = (1/2, 0, 1/2)": [33, 34, 47, 49, 49, 54, 67, 67, 74, 75, 83, 86, 87, 88, 89, 100, 107, 111, 111, 128, 130, 130, 135, 137, 168, 232, 234, 240, 240, 284], "q = (0, 1/2, 1)": [34, 35, 49, 50, 51, 56, 65, 66, 70, 76, 83, 86, 87, 90, 90, 100, 106, 111, 113, 127, 128, 129, 136, 137, 167, 232, 233, 240, 240, 285]}, "dispersion_cm-1": {"(ζ, 0, 0)": {"ζ = 0": [0, 0, 0, 38, 58, 58, 61, 72, 73, 77, 77, 86, 89, 93, 97, 97, 110, 111, 119, 124, 124, 130, 136, 148, 180, 231, 231, 234, 240, 283], "ζ = 3/4*": [26, 32, 38, 44, 55, 59, 62, 68, 71, 77, 80, 84, 85, 91, 92, 102, 106, 110, 118, 123, 123, 129, 136, 146, 172, 232, 232, 237, 238, 284], "ζ = 3/2": [34, 35, 49, 50, 51, 56, 65, 66, 70, 76, 83, 86, 87, 90, 90, 100, 106, 111, 113, 127, 128, 129, 136, 137, 167, 232, 233, 240, 240, 285]}, "(ζ, ζ, 0)": {"ζ = 0": [0, 0, 0, 38, 58, 58, 61, 72, 73, 77, 77, 86, 89, 93, 97, 97, 110, 111, 119, 124, 124, 130, 136, 148, 180, 231, 231, 234, 240, 283], "ζ = 1/3*": [34, 38, 46, 47, 48, 49, 67, 69, 77, 78, 80, 81, 90, 92, 100, 103, 105, 106, 112, 114, 132, 133, 135, 139, 167, 233, 233, 240, 241, 285], "ζ = 1/2": [34, 35, 49, 50, 51, 56, 65, 66, 70, 76, 83, 86, 87, 90, 90, 100, 106, 111, 113, 127, 128, 129, 136, 137, 167, 232, 233, 240, 240, 285]}, "(0, 0, ζ)": {"ζ = 0": [0, 0, 0, 38, 58, 58, 61, 72, 72, 77, 77, 86, 86, 93, 97, 97, 110, 110, 111, 119, 124, 124, 136, 150, 184, 231, 231, 234, 234, 283], "ζ = 3/4*": [13, 13, 23, 37, 56, 56, 60, 71, 71, 77, 77, 88, 88, 94, 98, 98, 110, 110, 110, 118, 123, 123, 136, 150, 184, 231, 231, 234, 234, 283], "ζ = 3/2": [19, 19, 33, 36, 53, 53, 59, 70, 70, 77, 77, 92, 92, 95, 97, 97, 108, 111, 111, 117, 122, 122, 136, 149, 184, 231, 231, 234, 234, 283]}}, "density_of_states": {"bin_width_cm-1": 20, "percent_of_modes": [1, 8, 12, 14, 16, 13, 14, 2, 3, 0, 0, 11, 2, 0, 3]}, "mean_frequency_cm-1": 115, "mean_frequency_by_element_cm-1": {"In": 93, "Ge": 189, "Te": 98}, "debye_temperature_of_the_mean_frequency_K": 221, "widest_gap_cm-1": 47, "branch_groups": [{"branches": 24, "range_cm-1": [0, 150], "kinetic_energy_percent": {"Te": 68, "In": 24}}, {"branches": 1, "range_cm-1": [167, 184], "kinetic_energy_percent": {"Te": 57, "Ge": 35}}, {"branches": 4, "range_cm-1": [231, 241], "kinetic_energy_percent": {"Ge": 72, "Te": 27}}, {"branches": 1, "range_cm-1": [283, 285], "kinetic_energy_percent": {"Ge": 96}}], "zero_point_energy_meV_per_atom": 21.4, "vibrational_free_energy_meV_per_atom": {"50 K": 20, "100 K": 12, "200 K": -17, "298 K": -57, "600 K": -225, "1000 K": -508}, "vibrational_entropy_J_per_K_mol_atoms": {"50 K": 8.5, "100 K": 19.8, "200 K": 34.8, "298 K": 44.2, "600 K": 61.4, "1000 K": 74.0}, "isochoric_heat_capacity_J_per_K_mol_atoms": {"50 K": 12.6, "100 K": 19.5, "200 K": 23.2, "298 K": 24.1, "600 K": 24.7, "1000 K": 24.9}, "isochoric_specific_heat_at_298_K_J_per_g_K": 0.211, "mean_on_site_force_constant_N_per_m": {"In": 70, "Ge": 184, "Te": 90}, "rms_displacement_along_one_axis_at_298_K_Å": {"In": 0.138, "Ge": 0.119, "Te": 0.123}, "rms_displacement_along_one_axis_at_0_K_Å": {"In": 0.046, "Ge": 0.044, "Te": 0.042}, "rms_displacement_by_axis_at_298_K_Å": {"In": {"c": 0.169, "perpendicular to c": 0.12}, "Ge": {"c": 0.146, "perpendicular to c": 0.103}, "Te": {"c": 0.139, "perpendicular to c": 0.114}}}, "ground_state": {"method": "r²SCAN+rVV10", "program": "dft", "energy_above_hull_meV_per_atom": 0, "magnetic_order": "none"}, "notes_on_the_results": {"notes": ["The optical frequencies at Γ are without the shift of the longitudinal modes, which takes none above the highest.", "The zone's boundary is listed only where a wave doubles the cell. The softest mode there has 64% of its kinetic energy on Te, 24% on In and 12% on Ge, and moves the atoms mostly perpendicular to c. In moves furthest."]}, "run_times": {"this_property": ["r²SCAN+rVV10 single point, 48 runs: from 10 s (10 atoms, 200 k-points) to 73 s (20 atoms, 100 k-points) on 16 vCPUs (AMD EPYC), summing to 40 min.", "r²SCAN DFPT permittivity and Born charges with their ground state (10 atoms, 81 k-points, 9×9×9 k-mesh for the density and further k-points of its own for the field's response): 2.2 min on 16 vCPUs (AMD EPYC).", "phonopy, phonon spectrum and thermal properties from given force constants (10 atoms): 4 s on 4 vCPUs (AMD EPYC).", "phonopy, phonon density of states from given force constants (10 atoms): 3 s on 4 vCPUs (AMD EPYC).", "phonopy, phonon dispersion from given force constants (10 atoms): 2 s on 4 vCPUs (AMD EPYC).", "Together these used 11 vCPU-hours."]}}